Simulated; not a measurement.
{"formula": "Ba2Au3GaGe4", "space_group": "P-4m2", "property": "electric field gradients and quadrupole couplings", "method": {"name": "r²SCAN", "program": "dft", "known_error": "These runs use's own PAW data, which differ from the ground state's."}, "notes": ["The gradients are for atoms at rest. Vzz is the tensor's principal value of largest size. A coupling is the size of eQVzz/h, for the isotope's tabulated quadrupole moment Q (Stone, IAEA, INDC(NDS)-0833, 2021). A site's number counts its element's sites in the structure's order.", "Spin–orbit coupling is left out, which can move the gradients at and beside Au. In our tests it moved some heavy elements' by next to nothing, and Bi's in Bi₂Se₃ by over half."], "caution": "Some of these results are doubtful; see the notes after them.", "structure": {"cell": {"a": 4.615, "c": 10.651}, "sites": [["Ba", "2g", 0, 0.5, 0.2497], ["Au", "1a", 0, 0, 0], ["Au", "2g", 0, 0.5, 0.6229], ["Ga", "1b", 0.5, 0.5, 0], ["Ge", "1c", 0.5, 0.5, 0.5], ["Ge", "1d", 0, 0, 0.5], ["Ge", "2g", 0, 0.5, 0.8699]], "relaxed_in": "r²SCAN", "starting_structure": "a calculated one from the Alexandria database"}, "values": {"sites": {"Ba": {"Vzz_1e21_V_per_m2": 3.85, "asymmetry": 1.0, "isotope": "137Ba", "quadrupole_coupling_size_MHz": 22.0, "highest_NQR_line_MHz": 12.7}, "Au1": {"Vzz_1e21_V_per_m2": -9.37, "asymmetry": 0.0, "Vzz_axis": "along c", "isotope": "197Au", "quadrupole_coupling_size_MHz": 124, "highest_NQR_line_MHz": 62.0}, "Au2": {"Vzz_1e21_V_per_m2": -4.33, "asymmetry": 0.02, "Vzz_axis": "along c (towards a neighbouring Ge)", "isotope": "197Au", "quadrupole_coupling_size_MHz": 57.3, "highest_NQR_line_MHz": 28.7}, "Ga": {"Vzz_1e21_V_per_m2": -5.21, "asymmetry": 0.0, "isotope": "69Ga", "quadrupole_coupling_size_MHz": 21.5, "highest_NQR_line_MHz": 10.8}, "Ge1": {"Vzz_1e21_V_per_m2": -9.68, "asymmetry": 0.0, "isotope": "73Ge", "quadrupole_coupling_size_MHz": 45.9, "highest_NQR_line_MHz": 7.65}, "Ge2": {"Vzz_1e21_V_per_m2": -9.17, "asymmetry": 0.0, "isotope": "73Ge", "quadrupole_coupling_size_MHz": 43.5, "highest_NQR_line_MHz": 7.24}, "Ge3": {"Vzz_1e21_V_per_m2": 2.5, "asymmetry": 0.43, "isotope": "73Ge", "quadrupole_coupling_size_MHz": 11.8, "highest_NQR_line_MHz": 1.94}}}, "ground_state": {"method": "r²SCAN", "program": "dft", "energy_above_hull_meV_per_atom": 16, "magnetic_order": "none"}, "notes_on_the_results": {"notes": ["By Löwdin's projections in the DFT code, Au1's d orbitals hold 9.60 electrons, and dxy + dx²−y² − (dxz + dyz)/2 − dz² is −0.01, with z along the axis of Vzz; Au2's d orbitals hold 9.53 electrons, and dxy + dx²−y² − (dxz + dyz)/2 − dz² is −0.02, with z along the axis of Vzz. These counts move charge from anions to cations, so they compare only between sites with like neighbours, and to about 0.03 electron. A positive imbalance makes Vzz more positive, but uneven p orbitals, which aren't counted, often outweigh it.", "The gradient at Au1 and Au2 is less sure than the known error says. Those of linear gold(I) were 11 to 38% too small, and those of square-planar gold(III) up to 1.9 mm/s off, most of all where the measured one is near zero.", "At Ba, Ga, Ge1, Ge2 and Ge3, a coarser mesh of k-points may change the gradient by up to a quarter, or by 0.04 × 10²¹ V/m² where it is small.", "Where the asymmetry is near 1, Vzz's sign and axis say little."]}, "run_times": {"this_property": ["r²SCAN single point with electric field gradients (10 atoms, 1,690 k-points): 2.1 min on 4 vCPUs (Intel Xeon).", "r²SCAN single point with electric field gradients on a coarser k-mesh as a check (10 atoms, 784 k-points): 55 s on 4 vCPUs (Intel Xeon).", "r²SCAN single point (10 atoms, 384 k-points): 47 s on 4 vCPUs (AMD EPYC).", "Together these used 15 vCPU-minutes."]}}